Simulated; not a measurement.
{"subject": "Segregation of Be to the coincidence interface of Cu(111) with bcc Ta(110)", "series": ["Guests at the coincidence interface of Cu(111) with bcc Ta(110), in which the guest changes", "Be at the interfaces of Cu (fcc), in which the other material or the faces that meet changes"], "method": "Plane-wave PAW r²SCAN, at a cutoff of 450 eV, with no spin–orbit coupling, zero-point energy or entropy. The periodic cell has 138 sites and one guest for every 0.78 nm² of the interface, 8.8 Å from its images. Its size is fixed, and its second interface, whose atoms are held, is 14.7 Å away across the Cu. The learned potential PET-MAD proposed forms at the interface from 104 starts. r²SCAN relaxed 9 of those forms, mostly the likeliest to be lowest. The perfect crystal, in a cell of 108 sites, was searched likewise. The starts had the guest both on sites and in holes, and an atom that it replaces goes to the perfect crystal. A guest beside a vacancy wasn't tried, and a large one may lie lower there. Nor was it tried on the sites of the Ta or inside that, where it may lie lower. Relaxations ran to 0.015 eV/Å, looser than the program's default, on 5 k-points with a Gaussian smearing of 0.25 eV. Each energy is a single point on 31 k-points, at a smearing of 0.15 eV, with a search for lower electronic states, extrapolated to no smearing. In those the program solves a few k-points and interpolates to the rest, which isn't its default, and the search's trials take a coarser mesh. The other cells' meshes are about as dense. The other methods are such single points on r²SCAN's lowest structures, scaled to their own volume of Cu: PBEsol (360 eV, lengths × 0.9964) and RPBE (360 eV, lengths × 1.0269). Neighbours are an element's atoms up to 1.25 times as far as its nearest. A Bader charge is left out where the program warned that the basins are ill-defined. A segregation energy is a form's energy less that of the guest's lowest form in the perfect crystal, so a negative one means that the interface binds it. Whether the guest would dissolve or precipitate isn't tested.", "known_errors": "In our tests on 6 cases at interfaces, twice the area moved the lowest segregation energy by 0.04 eV on average (8% of the mean size, and at most 0.11 eV), and the change in the work of separation by 0.07 eV on average (8% of the mean size, and at most 0.18 eV). Harder searches on other potentials found a form over 0.05 eV lower, in the bulk or at the interface, in none of 20 random cases, and on the faces in 4 of 20. None of those tests had a compound wire or SiO2. ", "lab_check": "Too few measurements could be compared to pass or fail our segregation energies at interfaces. Against the only one, a loosely measured enthalpy at Al's interface with Al₂O₃, r²SCAN bound the guest too weakly, by 57% of the measured size.", "clean_interface": {"method": "r²SCAN", "surface_cells_of_wire_and_partner": [14, 10], "angle_between_their_shortest_lattice_vectors_deg": 10.2, "wire_strain_percent": 0, "partner_principal_strains_percent": [3.1, -2.7], "wire_thickness_A": 14.7, "partner_thickness_A": 9.2, "wire_atoms_in_a_full_layer": 14, "wire_atoms_added_at_the_interface": 0, "wires_outer_layers": [{"atoms": 14, "spacing_from_the_partners_first_layer_A": 2.31}], "pairs_across_the_interface": {"Cu-Ta": {"shortest_A": 2.53, "within_3.62_A": {"pairs_per_nm2": 58.1, "mean_A": 2.99}}}, "work_of_separation_J_m2": 3.49, "work_of_parting_one_layer_within_the_wire_J_m2": 3.08, "found_by": "learned potentials' searches over translations and the number of the wire's atoms, with the lowest forms relaxed in r²SCAN. The orientation and termination were chosen, and the interface was kept sharp."}, "in_the_perfect_crystal": [{"form": "in place of Cu", "r²SCAN": {"site_without_the_guest": {"neighbours": "12 Cu at a mean 2.53 Å", "Voronoi_volume_A3": 11.4}, "guest_to_neighbours_A": {"Cu": [2.49, 2.49, 2.49, 2.49, 2.49, 2.49, 2.49, 2.49, 2.49, 2.49, 2.49, 2.49]}, "guest_Voronoi_volume_A3": 11.0, "largest_move_of_the_host_A": 0.04, "guest_Bader_charge_e": 1.26}}], "at_the_interface": [{"form": "in place of Cu, 1.4 Å from the plane", "such_places_per_nm2": 1.29, "r²SCAN": {"site_without_the_guest": {"neighbours": "9 Cu at a mean 2.48 Å and 1 Ta at a mean 2.53 Å", "Voronoi_volume_A3": 11.8}, "guest_to_neighbours_A": {"Cu": [2.26, 2.27, 2.3, 2.34, 2.38, 2.45, 2.48, 2.51, 2.56], "Ta": [2.55]}, "guest_Voronoi_volume_A3": 10.7, "largest_move_of_the_host_A": 0.16, "segregation_energy_eV": -0.27}}, {"form": "in place of Cu, 1.4 Å from the plane", "such_places_per_nm2": 1.29, "r²SCAN": {"site_without_the_guest": {"neighbours": "9 Cu at a mean 2.48 Å and 1 Ta at a mean 2.54 Å", "Voronoi_volume_A3": 11.9}, "guest_to_neighbours_A": {"Cu": [2.26, 2.28, 2.29, 2.35, 2.38, 2.45, 2.46, 2.49, 2.58], "Ta": [2.55]}, "guest_Voronoi_volume_A3": 10.7, "largest_move_of_the_host_A": 0.25, "segregation_energy_eV": -0.27}}, {"form": "in place of Cu, 1.2 Å from the plane", "such_places_per_nm2": 1.29, "r²SCAN": {"site_without_the_guest": {"neighbours": "9 Cu at a mean 2.52 Å and 2 Ta at a mean 2.85 Å", "Voronoi_volume_A3": 12.4}, "guest_off_that_site_A": 0.33, "guest_to_neighbours_A": {"Cu": [2.29, 2.3, 2.33, 2.35, 2.37, 2.37, 2.49, 2.54, 2.69], "Ta": [2.61]}, "guest_Voronoi_volume_A3": 11.1, "largest_move_of_the_host_A": 0.3, "guest_Bader_charge_e": 1.24, "segregation_energy_eV": -0.11}}, {"form": "in place of Cu, 1.2 Å from the plane", "such_places_per_nm2": 1.29, "r²SCAN": {"site_without_the_guest": {"neighbours": "9 Cu at a mean 2.52 Å and 2 Ta at a mean 2.74 Å", "Voronoi_volume_A3": 12.5}, "guest_to_neighbours_A": {"Cu": [2.29, 2.31, 2.33, 2.36, 2.39, 2.45, 2.5, 2.67, 2.71], "Ta": [2.73, 2.85]}, "guest_Voronoi_volume_A3": 11.5, "largest_move_of_the_host_A": 0.16, "guest_Bader_charge_e": 1.18, "segregation_energy_eV": -0.11}}, {"form": "in place of Cu, 1.2 Å from the plane", "such_places_per_nm2": 1.29, "r²SCAN": {"site_without_the_guest": {"neighbours": "9 Cu at a mean 2.53 Å and 2 Ta at a mean 2.75 Å", "Voronoi_volume_A3": 12.5}, "guest_to_neighbours_A": {"Cu": [2.3, 2.32, 2.33, 2.38, 2.42, 2.43, 2.43, 2.68, 2.71], "Ta": [2.75, 2.84]}, "guest_Voronoi_volume_A3": 11.5, "largest_move_of_the_host_A": 0.28, "segregation_energy_eV": -0.09}}, {"form": "in place of Cu, 1.2 Å from the plane", "such_places_per_nm2": 1.29, "r²SCAN": {"site_without_the_guest": {"neighbours": "9 Cu at a mean 2.52 Å and 2 Ta at a mean 2.85 Å", "Voronoi_volume_A3": 12.5}, "guest_off_that_site_A": 0.41, "guest_to_neighbours_A": {"Cu": [2.3, 2.31, 2.32, 2.35, 2.37, 2.38, 2.48, 2.5, 2.68], "Ta": [2.6]}, "guest_Voronoi_volume_A3": 11.0, "largest_move_of_the_host_A": 0.4, "segregation_energy_eV": -0.08}}, {"form": "in place of Cu, 3.4 Å from the plane (the tightest site)", "such_places_per_nm2": 1.29, "r²SCAN": {"site_without_the_guest": {"neighbours": "12 Cu at a mean 2.52 Å", "Voronoi_volume_A3": 11.2}, "guest_to_neighbours_A": {"Cu": [2.36, 2.41, 2.41, 2.43, 2.43, 2.49, 2.49, 2.51, 2.52, 2.54, 2.55, 2.63]}, "guest_Voronoi_volume_A3": 10.7, "largest_move_of_the_host_A": 0.1, "segregation_energy_eV": -0.07}}, {"form": "in place of Cu, 1.0 Å from the plane (the roomiest site)", "such_places_per_nm2": 1.29, "r²SCAN": {"site_without_the_guest": {"neighbours": "9 Cu at a mean 2.60 Å and 4 Ta at a mean 2.98 Å", "Voronoi_volume_A3": 13.2}, "guest_to_neighbours_A": {"Cu": [2.36, 2.4, 2.47, 2.48, 2.54, 2.55, 2.62, 2.64, 2.87], "Ta": [2.65, 3.0, 3.02, 3.31]}, "guest_Voronoi_volume_A3": 12.6, "largest_move_of_the_host_A": 0.13, "guest_Bader_charge_e": 1.01, "segregation_energy_eV": 0.08}}], "lowest_form": {"segregation_energy_eV": {"r²SCAN": -0.27, "PBEsol": -0.24, "RPBE": -0.21}, "agreement": "The methods agree on the sign. In r²SCAN, PBEsol and RPBE the interface binds the guest. They span 0.06 eV, or 22% of the largest."}, "cohesion": {"method": "The cell is parted between its two materials by 13 Å of vacuum, with a dipole correction, and relaxed. The change in the work of separation is the guest's energy on the faces less that in its lowest form at the interface (Rice and Wang's measure), so a positive one strengthens it and a negative one embrittles it. This is ideal brittle parting, with no plasticity, and it matters only as far as the guest gathers there. r²SCAN relaxed 3 of the potential's forms on the faces. The two materials stay joined at the cell's second interface.", "lab_check": "This sort missed its lab check, of the sign of a guest's effect on adhesion. With the guest in the lowest form that counted on either face, r²SCAN (in some cases r²SCAN+rVV10) had the right sign in 12 of 13 cases where it lowers a measured adhesion, and in 6 of 11 where it raises one (3 of 11 before we found values on oxides' faces unsound, and stopped counting them). With the guest kept on the wire's face those were 9 of 13 and 9 of 11. Most of the measurements are loose, and a bare face can be far more reactive than a real one.", "doubts": ["Some of these results are doubtful; see the notes after them."], "with_the_guest_on_the_face_of_the_wire": {"form": "in place of Cu, 2.0 Å beneath the outermost plane of the face of Cu", "r²SCAN": {"site_without_the_guest": {"neighbours": "12 Cu at a mean 2.52 Å", "Voronoi_volume_A3": 11.3}, "guest_to_neighbours_A": {"Cu": [2.45, 2.46, 2.46, 2.48, 2.48, 2.49, 2.49, 2.5, 2.5, 2.5, 2.5, 2.51]}, "guest_Voronoi_volume_A3": 10.8, "largest_move_of_the_host_A": 0.09, "guest_Bader_charge_e": 1.31, "change_in_work_function_eV": 0.0, "segregation_energy_eV": 0.02}, "change_in_work_of_separation_eV_per_guest": {"r²SCAN": 0.29, "PBEsol": 0.25, "RPBE": 0.22}, "at_this_coverage": {"r²SCAN": {"J_m2": 0.06, "percent_of_the_clean_work": 1.7}}, "agreement": "The methods agree on the sign. In r²SCAN, PBEsol and RPBE it raises the work of separation of the interface. They span 0.07 eV, or 24% of the largest."}, "with_the_guest_on_the_face_of_the_other_material": {"form": "added, 1.6 Å beyond the outermost plane of the face of Ta", "r²SCAN": {"guest_to_neighbours_A": {"Ta": [2.42, 2.42, 2.71, 2.71]}, "largest_move_of_the_host_A": 0.1, "guest_Bader_charge_e": 0.42, "change_in_work_function_eV": -0.11, "segregation_energy_eV": 0.6}, "change_in_work_of_separation_eV_per_guest": {"r²SCAN": 0.87, "PBEsol": 0.97}, "at_this_coverage": {"r²SCAN": {"J_m2": 0.18, "percent_of_the_clean_work": 5.2}}}, "notes_on_the_results": {"doubts": ["The clean Cu parts more easily within itself, so this isn't where the joint would break, and its own atoms may also gain by staying on the other face."]}}, "structure": {"about": "The lowest form at the interface, relaxed in r²SCAN, in Å, from the guest outwards. The interface is normal to z.", "cell": [[7.585, 4.379, 0.0], [-2.528, 8.758, 0.0], [0.913, 1.747, 23.986]], "atoms": "Be 0.00 0.00 0.00; Cu -1.25 0.76 -1.72; Cu -0.01 -1.48 -1.72; Cu 1.26 0.69 -1.80; Cu 2.28 -0.13 0.47; Cu -2.34 0.10 0.41; Cu 1.34 2.05 0.21; Cu -1.35 -2.05 0.32; Cu -1.05 2.22 0.51; Ta 0.05 -0.13 2.55; Cu 1.04 -2.28 0.55; Cu 2.49 -1.52 -1.59; Cu 0.01 2.95 -1.67; Cu -2.56 -1.44 -1.72; Ta 1.07 2.55 2.68; Ta -2.25 1.64 2.75; Ta -0.92 -2.80 2.73; Cu -1.28 -0.72 -3.77; Cu 1.25 -0.75 -3.78; Cu -0.02 1.48 -3.78; Ta 2.35 -1.88 2.77; Cu -2.54 2.89 -1.57; Cu 3.74 0.70 -1.66; Cu 1.23 -3.69 -1.53; Cu -3.79 0.73 -1.66; Cu -1.28 -3.66 -1.62; Cu 2.54 2.91 -1.76; Ta -3.22 -1.00 2.69; Cu 3.77 2.14 0.37; Cu -3.81 2.06 0.50; Ta 3.36 0.75 2.71; Cu 3.82 -2.11 0.53; Cu 0.17 4.44 0.56; Cu -0.13 -4.50 0.57; Cu -0.03 -2.94 -3.71; Cu -2.56 1.47 -3.73; Cu 2.53 1.46 -3.80; Cu 2.64 4.23 0.38; Cu -2.60 -4.30 0.45; Ta -1.20 4.25 2.78; Ta -1.56 -0.58 4.95; Ta 1.70 0.31 4.97; Cu 2.48 -2.94 -3.66; Cu 3.75 -0.75 -3.69; Cu -1.31 3.64 -3.68; Cu 1.23 3.66 -3.74; Cu -2.55 -2.92 -3.73; Cu -3.80 -0.71 -3.78; Ta -0.56 2.05 5.00; Cu 1.28 5.11 -1.60; Ta 0.70 -2.32 5.04; Cu -0.02 0.02 -5.84; Ta 2.08 5.16 2.74; Cu 1.22 -2.19 -5.80; Cu -1.30 -2.17 -5.81; Cu -1.31 2.20 -5.79; Cu 2.50 0.01 -5.84; Cu 1.24 2.21 -5.83; Cu -2.55 0.02 -5.83; Ta -1.96 -5.39 2.77; Ta 2.73 2.94 4.99; Cu -1.31 -5.12 -3.67; Ta -3.85 1.18 5.03; Ta -2.59 -3.20 5.02; Cu -2.54 -5.84 -1.59; Ta 3.98 -1.45 5.06; Ta 0.44 4.68 5.05; Ta -0.31 -4.95 5.07; Cu 3.72 -2.19 -5.75; Cu -0.07 4.38 -5.76; Cu -0.06 -4.38 -5.76; Cu -3.85 2.19 -5.76; Ta 0.07 -0.15 7.29; Cu -3.81 -2.17 -5.85; Cu 2.49 5.84 -3.69; Cu -2.58 -4.37 -5.77; Cu 2.48 4.39 -5.79; Ta 1.09 2.48 7.30; Ta -2.19 1.61 7.32; Ta -0.94 -2.77 7.35; Ta 2.34 -1.89 7.37; Cu -0.05 -1.42 -7.90; Ta -3.20 -1.02 7.30; Cu -1.30 0.76 -7.91; Cu 1.23 0.76 -7.92; Ta 3.36 0.73 7.33; Cu -0.05 2.93 -7.84; Cu 2.47 -1.43 -7.88; Cu -2.56 -1.42 -7.94; Ta -1.19 4.24 7.38; Cu 1.19 -3.64 -7.84; Cu -1.33 -3.60 -7.83; Cu -2.60 2.93 -7.81; Cu -3.85 0.74 -7.84; Cu 2.49 2.94 -7.90; Ta 2.10 5.10 7.35; Ta -1.95 -5.41 7.39; Cu 1.18 5.11 -7.81; Cu -3.83 -3.61 -7.92; Ta -1.58 -0.59 9.59; Ta 1.71 0.32 9.62; Ta -0.54 2.03 9.59; Ta 0.70 -2.31 9.69; Cu -2.61 -5.81 -7.80; Cu 1.20 -0.70 -9.99; Cu -0.07 1.50 -10.00; Cu -1.33 -0.66 -10.07; Cu -0.07 -2.86 -9.90; Cu -2.61 1.46 -9.91; Ta 2.74 2.91 9.60; Cu 2.46 1.49 -10.01; Ta -3.82 1.13 9.64; Ta -2.60 -3.23 9.63; Ta 3.99 -1.48 9.67; Cu -1.33 3.63 -9.85; Cu 2.47 -2.91 -9.89; Cu 1.18 3.67 -9.90; Cu 3.75 -0.67 -9.95; Ta 0.48 4.65 9.64; Cu -2.58 -2.84 -10.03; Cu -3.88 -0.71 -9.99; Ta -2.80 3.77 9.70; Cu -1.36 -5.05 -9.80; Cu -5.16 1.49 -9.81; Cu -0.24 -0.31 11.81; Cu 0.94 1.89 11.82; Cu -1.89 1.71 11.81; Cu -3.05 -0.48 11.83; Cu -1.54 -2.49 11.89; Cu 1.27 -2.26 -11.97; Cu 3.40 1.70 11.89; Cu -0.60 3.88 11.90; Cu -0.06 -4.40 -11.79; Cu 2.06 4.08 11.91; Cu -0.16 4.36 -11.99; Cu 4.66 -0.34 11.99; Cu 2.32 4.53 -11.94; Cu -1.43 -6.48 -11.78"}, "run_times": ["relaxations with the learned potential PET-MAD, which propose the guest's sites, 4 runs (108 to 138 atoms): 136 to 433 s each on 16 vCPUs (AMD EPYC, Intel Xeon).", "r²SCAN relaxation, 15 runs (108 to 139 atoms): 95 to 3,187 s each on 8 vCPUs (AMD EPYC, Intel Xeon).", "r²SCAN single point, with a search for lower electronic states, in the DFT code, 2 runs (108 atoms): 354 to 923 s each on 16 vCPUs (AMD EPYC, Intel Xeon).", "PBEsol stresses of the perfect crystal, for its lattice, in the DFT code (1 atoms): 4 s on 16 vCPUs (AMD EPYC).", "PBEsol single point, with a search for lower electronic states, in the DFT code, 2 runs (108 atoms): 319 to 367 s each on 8 vCPUs (AMD EPYC).", "RPBE stresses of the perfect crystal, for its lattice, in the DFT code (1 atoms): 5 s on 16 vCPUs (AMD EPYC).", "RPBE single point, with a search for lower electronic states, in the DFT code, 2 runs (108 atoms): 466 to 1,166 s each on 8 vCPUs (AMD EPYC, Intel Xeon).", "r²SCAN single point, with a search for lower electronic states, in the DFT code (138 atoms): 59 s on one H200.", "r²SCAN single point, with a search for lower electronic states, in the DFT code, 12 runs (138 to 139 atoms): 60 to 121 s each on one H100.", "PBEsol single point, with a search for lower electronic states, in the DFT code, 6 runs (138 to 139 atoms): 29 to 52 s each on one H100.", "RPBE single point, with a search for lower electronic states, in the DFT code, 5 runs (138 to 139 atoms): 28 to 45 s each on one H100.", "r²SCAN relaxation (138 atoms): 17 s on one H200.", "r²SCAN relaxation, 4 runs (138 to 139 atoms): 15 to 16 s each on one H100.", "RPBE single point, with a search for lower electronic states, in the DFT code (138 atoms): 44 s on one H200."]}